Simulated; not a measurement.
{"formula": "K2Pd2Tl", "space_group": "R-3m", "property": "orbital make-up of the electronic states", "method": {"name": "r²SCAN+rVV10, with Löwdin's projections of the states", "program": "our DFT code", "known_error": "In our tests on 61 crystals, our DFT code and VASP agreed within 0.05 eV on a centre and 1 point on a share nine times in ten, but another choice of orbitals often changes a share by 10 to 60% of itself, and typically moves a centre by 0.1 eV, or by 0.3 for an early metal's d and 0.7 for a metal's p."}, "notes": ["Our DFT code projects the states on free atoms' orbitals, made orthogonal by Löwdin's method, and our own script averages over energy, so counts and shares are approximate.", "A shell's centre is the mean energy of the middle 80% of its filled states, over all its element's atoms, and its marks are the means around their 10% and 90% points. Its count includes its share of the bonds, so a formally empty shell has one too.", "Energies are from the Fermi level, and states are counted down to −12 eV, or −17 for K 3p, Tl 6s and Tl 6p. A shell may have gaps between its marks, so its centre is a mean and needn't be a level. Weight in a distant band can pull a mark far out, and the centre too.", "Densities of states are of both spins, and are converged to about 5%, except beside narrow peaks and in dips. Those at the Fermi level are averaged over about 0.1 eV, so beside a steep edge they take in its tail.", "The empty d shell of K isn't projected on, though those of Ca, Sr and Ba are. So the other atoms' figures take in part of that weight, and can read up to about a fifth higher than they would beside one of those three.", "These states are calculated without spin–orbit coupling, which would split Tl 6p."], "caution": "Some of these results are doubtful; see the notes after them.", "values": {"filled_shells": {"K 3p": {"electrons_per_atom": 6.0, "centre_eV": -15.56, "lower_mark_eV": -15.6, "upper_mark_eV": -15.5}, "Pd 4d": {"electrons_per_atom": 9.4, "centre_eV": -2.55, "lower_mark_eV": -3.8, "upper_mark_eV": -1.5}, "Tl 6s": {"electrons_per_atom": 1.5, "centre_eV": -7.13, "lower_mark_eV": -8.0, "upper_mark_eV": -2.5}, "Tl 6p": {"electrons_per_atom": 2.1, "centre_eV": -2.42, "lower_mark_eV": -4.2, "upper_mark_eV": -0.4}}, "states_at_the_fermi_level_per_eV_per_atom": 0.46, "mean_states_per_eV_per_atom_in_ranges_from_the_fermi_level": {"−1.5 to 0 eV": 0.48, "−0.3 to 0 eV": 0.34, "0 to 0.3 eV": 0.47, "0 to 1.5 eV": 0.52}, "shares_at_the_fermi_level_percent": {"Tl 6p": 28, "Pd 4d": 19, "Tl 6s": 5, "the rest": 48}, "states_at_the_fermi_level_per_eV_per_atom_of_its_element": {"Pd 4d": 0.21, "Tl 6s": 0.12, "Tl 6p": 0.63}}, "structure": {"cell": {"a": 4.664, "c": 29.917}, "sites": [["K", "6c", 0, 0, 0.4235], ["Pd", "6c", 0, 0, 0.3198], ["Tl", "3a", 0, 0, 0]], "relaxed_in": "r²SCAN+rVV10", "starting_structure": "a calculated one from the Alexandria database"}, "ground_state": {"method": "r²SCAN+rVV10", "program": "our DFT code", "energy_above_hull_meV_per_atom": 26, "magnetic_order": "none"}, "notes_on_the_results": {"notes": ["Within 1.5 eV of the Fermi level the density of states, per eV and atom and averaged over about 0.1 eV, is highest (1.64) at the lower end of that range. Within 1.5 eV of the Fermi level it is lowest (0.26) at −0.25 eV.", "The rest of the states lies in shells that aren't named, such as most elements' outer s, or in no orbital, as between the atoms. At the Fermi level it is so large that the named shells are a poor description. Most metals' empty p shells aren't projected on, so their neighbours' counts and shares take in part of that weight."]}, "run_times": {"this_property": ["Our DFT code, r²SCAN+rVV10 single point with density of states (5 atoms, 9×9×9 k-mesh, 16×16×16 k-mesh for the density of states): 17 s on 16 vCPUs (AMD EPYC)."]}}